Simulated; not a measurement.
{"formula": "Na3Li(SO4)2·6H2O", "space_group": "R3c", "property": "the elastic constants, and the bulk, shear and Young's moduli", "method": {"name": "small strains, starting from the crystal as relaxed in BEEF-vdW", "program": "VASP 6.6.1", "run_in": "BEEF-vdW", "as_run": ["VASP strained the relaxed crystal, in BEEF-vdW."], "in_general": "The cell is strained slightly along each independent direction, its atoms are relaxed, and the elastic constants are read from the stresses, in the ground state's own method and magnetic order. The moduli are Hill's means for a dense polycrystal at 0 K. They say how a perfect crystal gives at first, and nothing of when it yields or breaks. Our DFT code, VASP or ABINIT gives the forces and stresses, and our own scripts fit the constants to them. Outside our DFT code they also relax the atoms, and they correct VASP's stress for its cutoff."}, "notes": ["VASP strained the relaxed crystal, in BEEF-vdW."], "values": {"bulk_modulus_in_GPa": 29, "shear_modulus_in_GPa": 15, "Young's_modulus_in_GPa": 38}, "structure": {"cell": {"a": 8.59, "c": 30.803}, "sites": [["Na", "18b", 0.0283, 0.2673, 0], ["Li", "6a", 0, 0, 0.2585], ["H", "18b", -0.0036, 0.3278, 0.8745], ["H", "18b", 0.0427, 0.4369, 0.4581], ["H", "18b", 0.1033, 0.3406, 0.4253], ["H", "18b", 0.1509, 0.4617, 0.2383], ["S", "6a", 0, 0, 0.1484], ["S", "6a", 0, 0, 0.3992], ["O", "6a", 0, 0, 0.1961], ["O", "6a", 0, 0, 0.4476], ["O", "18b", 0.0606, 0.1859, 0.3826], ["O", "18b", 0.1233, 0.4316, 0.2076], ["O", "18b", 0.1476, 0.4304, 0.4487], ["O", "18b", 0.187, 0.4896, 0.2982]], "relaxed_in": "BEEF-vdW", "starting_structure": "a calculated one from the Open Quantum Materials Database"}, "notes_on_the_results": {"notes": ["Elastic constants in GPa (atoms relaxed under strains of about 1%, x along a and y in the plane of a and b): C₁₁ = 49.8, C₁₂ = 20.1, C₁₃ = 17.2, C₃₃ = 54.2, C₄₄ = 13.0, C₁₄ = −1.0.", "A polycrystal, by Hill's mean: bulk modulus 29.2 GPa, shear modulus 14.7 GPa, Young's modulus 37.7 GPa, Poisson's ratio 0.29."]}, "run_times": {"this_calculation": ["The learned potential PET-OMat, finite-difference Hessian to precondition DFT's relaxation, 5 runs (64 atoms): 20 to 52 s each on 4 vCPUs (AMD EPYC), summing to 3.6 min.", "VASP, BEEF-vdW relaxation in a fixed cell for the elastic constants, 5 runs (64 atoms, 36 k-points): from 11 min (3 steps) to 51 min (14 steps) on 32 vCPUs, summing to 2.4 h.", "Together these used 77 vCPU-hours."]}}